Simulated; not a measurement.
{"formula": "Na4NpO2(CO3)3", "space_group": "Cc", "property": "orbital make-up of the electronic states", "method": {"name": "r²SCAN+U (U = 1 eV on Np), with Löwdin's projections of the states", "program": "dft", "known_error": "We haven't tested it with a U on an f shell, and without a U another choice of orbitals often changes a share by 10 to 60% of itself, and typically moves a centre by 0.1 eV, or by 0.3 for an early metal's d and 0.7 for a metal's p."}, "notes": ["The DFT code projects the states on free atoms' orbitals, made orthogonal by Löwdin's method, and our own script averages over energy, so counts and shares are approximate.", "A shell's centre is the mean energy of the middle 80% of its filled states, over all its element's atoms, and its marks are the means around their 10% and 90% points. Its count includes its share of the bonds, so a formally empty shell has one too.", "What a shell has below the lowest energy that is counted, as in the 2s bands of N, O and F, is left out, so its count can be short.", "Energies are from the valence-band top, and states are counted down to −12 eV. A shell may have gaps between its marks, so its centre is a mean and needn't be a level. Weight in a distant band can pull a mark far out, and the centre too.", "The U lowers the filled states of the shell that it acts on and raises the empty ones, so these figures depend on its size.", "In reality the 5f states of Np are much changed by spin–orbit coupling and by correlation, which are left out, so their figures are only a rough guide.", "The shares of the highest filled and the lowest empty state are means over any states that are degenerate with them. Those within 0.3 eV can differ, since a flatter band nearby can outweigh that state.", "The rest of the states lies in shells that aren't named, such as most elements' outer s, or in no orbital, as between the atoms. Most metals' empty p shells aren't projected on, so their neighbours' counts and shares take in part of that weight.", "The d shell of Np is wide enough to take in part of the neighbours' states, so its weight in the filled states can be too high.", "The remaining notes are on the crystal's structure and ground state.", "The ground state's moments on neptunium are the spins alone, without the orbital moments that spin–orbit coupling brings. The real moments on neptunium, and their order, may be quite different, or they may vanish.", "With spin–orbit coupling a gap in r²SCAN+U is usually too narrow, so it needn't be nearer the real one than the gap without.", "r²SCAN+U can choose the wrong magnetic order, or give one to a crystal that really has none."], "caution": "The crystal's structure or ground state is in some doubt; see the notes after the results.", "structure": {"cell": {"a": 9.275, "b": 16.032, "c": 6.365, "beta": 92.22}, "sites": [["Na", "4a", 0, 0.0039, 0], ["Na", "4a", 0.0884, 0.2175, 0.793], ["Na", "4a", 0.1324, 0.438, 0.7982], ["Na", "4a", 0.2823, 0.1526, 0.2129], ["Np", "4a", 0.0019, 0.3342, 0.2576], ["C", "4a", 0.2937, 0.0361, 0.7976], ["C", "4a", 0.3011, 0.3726, 0.2206], ["C", "4a", 0.4084, 0.3347, 0.7376], ["O", "4a", 0.0297, 0.3324, 0.5398], ["O", "4a", 0.0403, 0.189, 0.2024], ["O", "4a", 0.1979, 0.4278, 0.1926], ["O", "4a", 0.2009, 0.0206, 0.2952], ["O", "4a", 0.2562, 0.2972, 0.2458], ["O", "4a", 0.2628, 0.1141, 0.8323], ["O", "4a", 0.3221, 0.2741, 0.7804], ["O", "4a", 0.3707, 0.4097, 0.731], ["O", "4a", 0.4289, 0.0225, 0.7632], ["O", "4a", 0.432, 0.3924, 0.2239], ["O", "4a", 0.4739, 0.1636, 0.4755]], "relaxed_in": "r²SCAN+U (U = 1 eV on Np)", "starting_structure": "a guess, made by putting other elements into another crystal's structure, and relaxing or resizing it with learned potentials"}, "values": {"filled_shells": {"Np 6d": {"electrons_per_atom": 1.7, "centre_eV": -3.79, "lower_mark_eV": -6.2, "upper_mark_eV": -1.2}, "Np 5f": {"electrons_per_atom": 3.6, "centre_eV": -1.53, "lower_mark_eV": -3.2, "upper_mark_eV": 0.0}, "C 2p": {"electrons_per_atom": 1.4, "centre_eV": -5.5, "lower_mark_eV": -6.1, "upper_mark_eV": -4.5}, "O 2p": {"electrons_per_atom": 4.7, "centre_eV": -2.69, "lower_mark_eV": -6.3, "upper_mark_eV": -0.5}}, "shares_within_0.3_eV_of_the_valence_band_top_percent": {"O 2p": 77, "Np 5f": 19, "Np 6d": 2, "the rest": 2}, "shares_within_0.3_eV_of_the_conduction_band_bottom_percent": {"Np 5f": 88, "O 2p": 11, "the rest": 1}, "shares_of_the_highest_filled_state_percent": {"Np 5f": 67, "O 2p": 32, "the rest": 1}, "shares_of_the_lowest_empty_state_percent": {"Np 5f": 96, "O 2p": 3, "the rest": 1}, "other_spins_edge_below_the_valence_band_top_eV": 0.15, "other_spins_edge_above_the_conduction_band_bottom_eV": 0.32, "top_and_bottom_have_opposite_spins": false}, "ground_state": {"method": "r²SCAN+U", "program": "dft", "energy_above_hull_meV_per_atom": 0, "magnetic_order": "ferromagnetic", "kind_of_order_is_decided_in_this_method": false}, "notes_on_the_results": {"notes": ["The remaining notes are on the crystal's structure and ground state.", "The magnetic order is undecided, since the lowest states are too close to rank with confidence.", "The electrons with a U may settle in several states, and this is the lowest that a search found in this cell."]}, "run_times": {"this_property": ["r²SCAN+U single point with density of states (38 atoms, 36 k-points, 441-point k-mesh for the density of states, spin-polarised): 11 min on 16 vCPUs (Intel Xeon)."]}}